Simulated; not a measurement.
{"formula": "Mo3Fe3C", "space_group": "Fd-3m", "property": "Bader charges", "method": {"name": "r²SCAN, with Bader's analysis of the density", "program": "our DFT code", "known_error": "In our tests on over 100 crystals, our DFT code's and VASP's mean charges of an element differed by 0.01 e in the median, and by about 0.3 e at most, in perchlorates, where our DFT code's match a calculation with all the electrons."}, "notes": ["Sites are numbered by element in the order of the structure's list, and are given only where an element's atoms differ by 0.05 e or more.", "A Bader charge is not an oxidation state: in a salt it's usually smaller, and in an alloy it also counts how the atoms share the space.", "Our own script averages the atoms' charges, and gives any maximum of the density on a bond between two like atoms of a non-metal or metalloid to those atoms.", "Electrons between the atoms, as in an electride, count as an atom's unless the density has a maximum there.", "The remaining notes are on the crystal's structure and ground state.", "r²SCAN puts the magnetic metals Cr, Fe and Co too low in energy beside many of their compounds, so one that has been made can seem unstable, most of all where that element is among its competing phases.", "r²SCAN can give a metal moments that are too large, or that the real one lacks, and can choose the wrong order."], "values": {"mean_charges_e": {"Mo": 0.65, "Fe": -0.12, "C": -1.6}, "charges_of_unlike_sites_e": {"Fe1": -0.17, "Fe2": -0.09}, "mean_basin_volumes_Å3": {"Mo": 14.3, "Fe": 11.8, "C": 9.3}}, "structure": {"origin_choice": 2, "cell": {"a": 11.187}, "sites": [["Mo", "48f", 0.4328, 0.125, 0.125], ["Fe", "16c", 0, 0, 0], ["Fe", "32e", 0.207, 0.207, 0.207], ["C", "16d", 0.5, 0.5, 0.5]], "relaxed_in": "r²SCAN", "starting_structure": "a calculated one from the Materials Project"}, "ground_state": {"method": "r²SCAN", "program": "our DFT code", "energy_above_hull_meV_per_atom": 59, "magnetic_order": "ferromagnetic"}, "run_times": {"this_property": ["Our DFT code, r²SCAN single point with Bader charges (28 atoms, 7×7×7 k-mesh, spin-polarised): 71 s on 16 vCPUs (AMD EPYC)."]}}